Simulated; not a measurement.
{"material": "AlN with Y on 8.33% of the cation sites, as a (0001) film at +2% biaxial strain", "series": ["AlN with 4 X on cation sites, in a cell of 48 formula units, as a film at +2% strain: the element X changes", "AlN with 4 Y on cation sites, in a cell of 48 formula units, as a film: the strain changes", "Wurtzites with 4 Y on cation sites, in a cell of 48 formula units, as a film at +2% strain: the host changes", "AlN with n Y on cation sites, in a cell of 48 formula units, as a film at +2% strain: the number n changes"], "method": "Plane-wave PAW DFT in our DFT code, with static nuclei, in a neutral periodic cell of 48 formula units, Al44Y4N48. Structures were searched with the learned potential PET-MAD, which also proposed the steps, and relaxed on r²SCAN+rVV10's forces at the k-point (¼, ¼, ¼). Values in r²SCAN, PBEsol and LDA are each relaxed again in that functional, on its own lattice, and HSE06's are single points on the r²SCAN+rVV10 structures. Energies, gaps and charges are taken on four k-points that include Γ, after a search for lower electronic states, which also tries spin in the main method, and in the others if the gap is narrow. A gap is between the last filled and the first empty level there, a defect's included. The smooth cutoff is centred at 570 eV, or 510 eV in HSE06. The film is a bulk cell with no surfaces, whose plane is held at this strain from the same composition's stress-free wurtzite phase (positive is tensile). Its height is free. The cations are in one fixed quasi-random arrangement. Coordinations are Hoppe's effective ones, with their weighted bond lengths. The layered structure is the wurtzite's own cell, relaxed with each column's mean buckling held at zero, so it needn't be a minimum. Two cells' levels are lined up by the mean electrostatic potential at their N atoms. There is no vibrational, surface or interface energy.", "known_errors": ["The checks against measurements give mean differences, for r²SCAN+rVV10 unless another method is named. Our marks were set beforehand. A value's is in brackets, and changes between compositions or stresses have to be within 50% of their size, with 80% going the right way.", "The lattice constant a, against AlScN and GaScN films: 0.8% off on 13 values (mark 1%); the changes are 31% off; 9 of 9 go the right way. This met our marks.", "The ratio c/a, against AlScN, AlBN, GaScN and ZnMgO films: 0.9% off on 20 values (mark 1.5%); the changes are 33% off; 12 of 12 go the right way. This met our marks.", "The HSE06 gap, against AlScN, AlBN, AlYN and ZnMgO films: 12% off on 13 values (mark 10%); the changes are 39% off; 7 of 8 go the right way. This missed our marks.", "The dopant's share past which rock salt is lower than wurtzite, against where it first appears in films: 33% off on 4 values (mark 25%). This missed our marks. It's 49% against 35 to 40% in AlScN, 37% against 58% in ZnMgO, and 19% against 30% in AlCrN.", "Other dopants weren't checked, nor the effects of vacancies or strain.", "VASP's r²SCAN+rVV10 differs by 1% on 7 energies (of 339 meV per formula unit on average).", "In undoped crystals, on 33 energies (of 350 meV per formula unit on average), the differences from the RPA are 3% for r²SCAN+rVV10, 5% for r²SCAN, 9% for PBEsol, 6% for LDA and 4% for HSE06.", "A doped cell's stress-free phases are searched twice, the second time harder. So a lower form may remain.", "Another quasi-random arrangement of the dopants changed 36 energies between phases by 5% on average, and 27 meV per formula unit at most."], "energy_over_the_wurtzite_phase_meV_per_formula_unit": {"layered hexagonal (held flat)": {"r²SCAN+rVV10": 270.4, "r²SCAN": 277.2, "PBEsol": 232.4, "LDA": 234.8, "HSE06": 266.0, "methods_agree_on_the_sign": "yes"}}, "lowest_of_these": {"r²SCAN+rVV10": "wurtzite", "r²SCAN": "wurtzite", "PBEsol": "wurtzite", "LDA": "wurtzite", "HSE06": "wurtzite"}, "changes": {"from": "AlN with Y on 8.33% of the cation sites, as a (0001) film at 0% biaxial strain", "the layered hexagonal (held flat) phase's energy over the wurtzite phase's, in meV per formula unit": {"r²SCAN+rVV10": -137.6, "r²SCAN": -134.9, "PBEsol": -134.1, "LDA": -140.1, "HSE06": -135.5, "methods_agree_on_the_sign": "yes"}, "the wurtzite phase's gap, in eV": {"r²SCAN+rVV10": -0.14, "r²SCAN": -0.15, "PBEsol": -0.14, "LDA": -0.11, "HSE06": -0.18, "methods_agree_on_the_sign": "yes"}, "the wurtzite phase's last filled and first empty levels, in eV": {"HSE06": [0.03, -0.15]}}, "phases": {"wurtzite": {"search": "PET-MAD relaxed 17 starts, of which 17 kept this phase, and r²SCAN+rVV10 refined 1.", "r²SCAN+rVV10": {"a_A": 3.23, "c_A": 4.947, "c_over_a": 1.532, "mean_u": 0.3912, "least_and_most_buckling_of_a_column_A": [0.36, 0.59], "volume_per_cation_site_A3": 22.34, "by_element": {"Al": {"coordination": 4.0, "bond_A": 1.917, "bader_charge_e": 2.49}, "Y": {"coordination": 4.2, "bond_A": 2.219, "bader_charge_e": 1.99}, "N": {"coordination": 3.8, "bond_A": 1.925, "bader_charge_e": -2.45}}, "mean_stress_in_the_plane_GPa": 7.8}, "r²SCAN": {"a_A": 3.234, "c_A": 4.957}, "PBEsol": {"a_A": 3.238, "c_A": 4.945}, "LDA": {"a_A": 3.212, "c_A": 4.905}, "gap_eV": {"r²SCAN+rVV10": 4.04, "r²SCAN": 4.05, "PBEsol": 3.36, "LDA": 3.61, "HSE06": 4.78}}, "layered hexagonal (held flat)": {"r²SCAN+rVV10": {"a_A": 3.23, "c_A": 4.407, "c_over_a": 1.365, "mean_u": 0.5, "least_and_most_buckling_of_a_column_A": [0.0, 0.0], "volume_per_cation_site_A3": 19.9, "by_element": {"Al": {"coordination": 3.8, "bond_A": 1.88, "bader_charge_e": 2.52}, "Y": {"coordination": 4.7, "bond_A": 2.169, "bader_charge_e": 1.94}, "N": {"coordination": 3.7, "bond_A": 1.887, "bader_charge_e": -2.47}}, "mean_stress_in_the_plane_GPa": -17.7}, "r²SCAN": {"a_A": 3.234, "c_A": 4.42}, "PBEsol": {"a_A": 3.238, "c_A": 4.4}, "LDA": {"a_A": 3.212, "c_A": 4.354}, "gap_eV": {"r²SCAN+rVV10": 3.12, "r²SCAN": 3.16, "PBEsol": 2.63, "LDA": 2.59, "HSE06": 3.85}, "last_filled_and_first_empty_levels'_shifts_from_the_wurtzite_phase_eV": {"HSE06": [1.21, 0.27]}}}, "r²SCAN+rVV10_structure_of_the_wurtzite_phase": {"cell_A": [[9.689, 0.0, 0.0], [0.0, 11.188, 0.0], [0.0, 0.0, 9.894]], "fractional_positions": {"Al": "0.9987 0.0028 0.0003; 0.1646 0.2504 0.9989; 0.0012 0.1664 0.2514; 0.1547 0.4137 0.2458; 0.9930 0.9992 0.5018; 0.1594 0.2525 0.5010; 0.9997 0.1672 0.7499; 0.1614 0.4194 0.7554; 0.9980 0.5010 0.0003; 0.1639 0.7495 0.0007; 0.0034 0.6678 0.2513; 0.1564 0.9153 0.2451; 0.9924 0.4974 0.5021; 0.1578 0.7549 0.5017; 0.0008 0.6657 0.7502; 0.1625 0.9167 0.7578; 0.3320 0.0005 0.0038; 0.5008 0.2463 0.0063; 0.3293 0.1739 0.2468; 0.5094 0.4058 0.2500; 0.5071 0.2429 0.4956; 0.3312 0.1598 0.7554; 0.3315 0.5016 0.0104; 0.4941 0.7539 0.9938; 0.3280 0.6824 0.2481; 0.5036 0.9200 0.2450; 0.5070 0.7543 0.5079; 0.3259 0.6714 0.7535; 0.5007 0.9178 0.7563; 0.6693 0.0004 0.9997; 0.8347 0.2485 0.0005; 0.6711 0.1626 0.2500; 0.8367 0.4092 0.2515; 0.6754 0.9965 0.5007; 0.8335 0.2481 0.5003; 0.6688 0.1584 0.7499; 0.8397 0.4157 0.7523; 0.6698 0.4930 0.0018; 0.8418 0.7546 0.9972; 0.8398 0.9211 0.2506; 0.6803 0.4995 0.5050; 0.8355 0.7507 0.5065; 0.6733 0.6701 0.7538; 0.8362 0.9175 0.7516", "Y": "0.3321 0.9988 0.4864; 0.4991 0.4120 0.7422; 0.3279 0.5043 0.4745; 0.6667 0.6688 0.2387", "N": "0.9995 0.0058 0.1912; 0.1629 0.2508 0.1897; 0.9984 0.1632 0.4458; 0.1366 0.4068 0.4345; 0.0002 0.0017 0.6960; 0.1675 0.2510 0.6970; 0.0000 0.1673 0.9422; 0.1658 0.4177 0.9504; 0.9950 0.5023 0.1918; 0.1624 0.7504 0.1911; 0.9981 0.6627 0.4465; 0.1379 0.9092 0.4346; 0.9996 0.4994 0.6958; 0.1621 0.7546 0.6960; 0.0012 0.6654 0.9418; 0.1643 0.9167 0.9512; 0.3298 0.0035 0.2047; 0.5023 0.2424 0.1969; 0.3301 0.1929 0.4358; 0.5271 0.4064 0.4496; 0.3293 0.9947 0.7126; 0.4995 0.2202 0.6860; 0.3326 0.1673 0.9492; 0.4966 0.4148 0.9664; 0.3330 0.5023 0.2119; 0.4784 0.7645 0.1808; 0.3333 0.7005 0.4395; 0.5276 0.9082 0.4353; 0.3106 0.5123 0.6990; 0.4999 0.7505 0.7033; 0.3299 0.6667 0.9467; 0.5010 0.9207 0.9474; 0.6712 0.9993 0.1910; 0.8366 0.2457 0.1942; 0.6723 0.1603 0.4424; 0.8347 0.4128 0.4442; 0.6699 0.9945 0.6952; 0.8320 0.2489 0.6943; 0.6674 0.1667 0.9441; 0.8357 0.4136 0.9441; 0.6719 0.4770 0.1903; 0.8578 0.7634 0.1870; 0.6693 0.6652 0.4638; 0.8349 0.9143 0.4447; 0.6901 0.5097 0.6965; 0.8379 0.7534 0.6997; 0.6684 0.6668 0.9548; 0.8349 0.9194 0.9427"}}, "run_times": ["one phase's search with PET-MAD, and its r²SCAN+rVV10 relaxations in our DFT code (96 atoms): 152 s on 4 vCPUs (AMD EPYC).", "one phase's search with PET-MAD, and its r²SCAN+rVV10 relaxations in our DFT code (96 atoms): 111 s on 8 vCPUs (AMD EPYC).", "one phase's r²SCAN+rVV10 relaxations in our DFT code as a clamped film, with starts and steps from PET-MAD (96 atoms): 79 s on 8 vCPUs (AMD EPYC).", "one route's r²SCAN+rVV10 relaxations and elastic bands in our DFT code, with starts and steps from PET-MAD (96 atoms): 500 s on 8 vCPUs (AMD EPYC 9755).", "r²SCAN+rVV10 single points in our DFT code, with a search for lower electronic states and Bader charges (96 atoms): 337 s on 8 vCPUs (AMD EPYC 9755).", "the phases, bands and saddle relaxed again in r²SCAN, in our DFT code, with steps from PET-MAD (96 atoms): 365 s on 8 vCPUs (AMD EPYC 9755).", "r²SCAN single points in our DFT code, with a search for lower electronic states (96 atoms): 157 s on 8 vCPUs (AMD EPYC 9755).", "the phases, bands and saddle relaxed again in PBEsol, in our DFT code, with steps from PET-MAD (96 atoms): 286 s on 8 vCPUs (AMD EPYC 9755).", "PBEsol single points in our DFT code, with a search for lower electronic states (96 atoms): 32 s on 8 vCPUs (AMD EPYC 9755).", "the phases, bands and saddle relaxed again in LDA, in our DFT code, with steps from PET-MAD (96 atoms): 222 s on 8 vCPUs (AMD EPYC 9755).", "LDA single points in our DFT code, with a search for lower electronic states (96 atoms): 42 s on 8 vCPUs (AMD EPYC 9755).", "HSE06 single points in our DFT code, with a search for lower electronic states (96 atoms): 23 s on one H100."]}